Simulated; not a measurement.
{"formula": "CaNiSn2", "space_group": "P2_1/m", "property": "orbital make-up of the electronic states", "method": {"name": "r²SCAN, with Löwdin's projections of the states", "program": "our DFT code", "known_error": "In our tests on 61 crystals, our DFT code and VASP agreed within 0.05 eV on a centre and 1 point on a share nine times in ten, but another choice of orbitals often changes a share by 10 to 60% of itself, and typically moves a centre by 0.1 eV, or by 0.3 for an early metal's d and 0.7 for a metal's p."}, "notes": ["Our DFT code projects the states on free atoms' orbitals, made orthogonal by Löwdin's method, and our own script averages over energy, so counts and shares are approximate.", "A shell's centre is the mean energy of the middle 80% of its filled states, over all its element's atoms, and its marks are the means around their 10% and 90% points. Its count includes its share of the bonds, so a formally empty shell has one too.", "Energies are from the Fermi level, and states are counted down to −12 eV, or −17 for Sn 5s and Sn 5p. A shell may have gaps between its marks, so its centre is a mean and needn't be a level. Weight in a distant band can pull a mark far out, and the centre too.", "Densities of states are of both spins, and are converged to about 5%, except beside narrow peaks and in dips. Those at the Fermi level are averaged over about 0.1 eV, so beside a steep edge they take in its tail.", "The rest of the states lies in shells that aren't named, such as most elements' outer s, or in no orbital, as between the atoms. Most metals' empty p shells aren't projected on, so their neighbours' counts and shares take in part of that weight.", "The empty d shell of Ca is projected on for the shares, and not for the counts.", "The d shell of Ca is wide enough to take in part of the neighbours' states, so its weight at the Fermi level can be too high.", "These states are calculated without spin–orbit coupling, which would split Sn 5p."], "structure": {"cell": {"a": 4.441, "b": 4.426, "c": 9.584, "beta": 103.27}, "sites": [["Ca", "2e", 0.1126, 0.25, 0.2226], ["Ni", "2e", 0.3204, 0.25, 0.6418], ["Sn", "2e", 0.4505, 0.25, 0.9064], ["Sn", "2e", 0.7493, 0.25, 0.4984]], "relaxed_in": "r²SCAN", "starting_structure": "a calculated one from the Alexandria database"}, "values": {"filled_shells": {"Ni 3d": {"electrons_per_atom": 9.0, "centre_eV": -1.86, "lower_mark_eV": -2.9, "upper_mark_eV": -1.0}, "Sn 5s": {"electrons_per_atom": 1.5, "centre_eV": -7.63, "lower_mark_eV": -9.9, "upper_mark_eV": -3.3}, "Sn 5p": {"electrons_per_atom": 3.2, "centre_eV": -2.84, "lower_mark_eV": -6.7, "upper_mark_eV": -0.6}}, "states_at_the_fermi_level_per_eV_per_atom": 0.42, "mean_states_per_eV_per_atom_in_ranges_from_the_fermi_level": {"−1.5 to 0 eV": 0.71, "−0.3 to 0 eV": 0.53, "0 to 0.3 eV": 0.37, "0 to 1.5 eV": 0.32}, "shares_at_the_fermi_level_percent": {"Sn 5p": 43, "Ni 3d": 28, "Ca 3d": 18, "Sn 5s": 4, "the rest": 7}, "states_at_the_fermi_level_per_eV_per_atom_of_its_element": {"Ca 3d": 0.29, "Ni 3d": 0.46, "Sn 5s": 0.037, "Sn 5p": 0.36}}, "ground_state": {"method": "r²SCAN", "program": "our DFT code", "energy_above_hull_meV_per_atom": 10, "magnetic_order": "none"}, "notes_on_the_results": {"notes": ["Within 1.5 eV of the Fermi level the density of states, per eV and atom and averaged over about 0.1 eV, is highest (1.47) at the lower end of that range. Within 1.5 eV of the Fermi level it is lowest (0.22) at the upper end of that range.", "The remaining notes are on the crystal's structure and ground state.", "The crystal's structure is within 0.1 Å of space group Cmcm."]}, "run_times": {"this_property": ["Our DFT code, r²SCAN single point with density of states, 2 runs (8 atoms, 256 k-points, 1,575-point k-mesh for the density of states): 25 to 35 s each on 16 vCPUs.", "Of these, the runs added for the analysis of the shells (methods run: r²SCAN) used 9.3 vCPU-minutes.", "Of these, the runs added for the analysis of the Fermi level (methods run: r²SCAN) used 6.7 vCPU-minutes.", "A calculation may also rest on runs that weren't added for it."]}}